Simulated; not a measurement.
{"formula": "ZrIrSi2", "space_group": "Cmcm", "property": "Mössbauer parameters", "of": {"nucleus": "193Ir"}, "method": {"name": "r²SCAN", "program": "dft", "known_error": "These runs use's own PAW data, which differ from the ground state's."}, "notes": ["Spin–orbit coupling is left out, which can move the gradients at and beside Ir. In our tests it moved some heavy elements' by next to nothing, and Bi's in Bi₂Se₃ by over half."], "structure": {"cell": {"a": 3.676, "b": 17.741, "c": 3.966}, "sites": [["Zr", "4c", 0, 0.0852, 0.25], ["Ir", "4c", 0, 0.3319, 0.25], ["Si", "4c", 0, 0.4637, 0.25], ["Si", "4c", 0, 0.7454, 0.25]], "relaxed_in": "r²SCAN", "starting_structure": "a calculated one from the Alexandria database"}, "values": {"sites": {"Ir": {"isomer_shift_mm_per_s": 1.02, "quadrupole_splitting_mm_per_s": 2.81, "Vzz_1e21_V_per_m2": 16.8, "asymmetry": 0.74, "Vzz_axis": "along a"}}}, "ground_state": {"method": "r²SCAN", "program": "dft", "energy_above_hull_meV_per_atom": 72, "magnetic_order": "none"}, "notes_on_the_results": {"notes": ["The parameters are for atoms at rest. Velocities are for the γ ray of 73 keV. The splitting has the sign of eQVzz, for the ground level's tabulated quadrupole moment Q of +751 mb (Stone, IAEA, INDC(NDS)-0833, 2021).", "By Löwdin's projections in the DFT code, Ir's d orbitals hold 8.16 electrons, and dxy + dx²−y² − (dxz + dyz)/2 − dz² is −0.07, with z along the axis of Vzz. These counts move charge from anions to cations, so they compare only between sites with like neighbours, and to about 0.03 electron. A positive imbalance makes Vzz more positive, but uneven p orbitals, which aren't counted, often outweigh it.", "The isomer shift is against Ir metal, from the density at the nucleus by a straight line that is fitted to the measured shifts of 7 sites. So few sites make the known error itself unsure, and five of them are complex ions, which we calculated in salts of our own choice."]}, "run_times": {"this_property": ["r²SCAN single point with electric field gradients (8 atoms, 3,264 k-points): 48 s on 4 vCPUs (Intel Xeon).", "r²SCAN single point with electric field gradients on a coarser k-mesh as a check (8 atoms, 1,512 k-points): 26 s on 4 vCPUs (Intel Xeon).", "r²SCAN single point (8 atoms, 720 k-points): 31 s on 4 vCPUs (Intel Xeon).", "Together these used 7.0 vCPU-minutes."]}}